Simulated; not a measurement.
{"formula": "Ba2CaMoO6", "space_group": "C2/m", "property": "orbital make-up of the electronic states", "method": {"name": "r²SCAN, with Löwdin's projections of the states", "program": "our DFT code", "known_error": "In our tests on 61 crystals, our DFT code and VASP agreed within 0.05 eV on a centre and 1 point on a share nine times in ten, but another choice of orbitals often changes a share by 10 to 60% of itself, and typically moves a centre by 0.1 eV, or by 0.3 for an early metal's d and 0.7 for a metal's p."}, "notes": ["Our DFT code projects the states on free atoms' orbitals, made orthogonal by Löwdin's method, and our own script averages over energy, so counts and shares are approximate.", "A shell's centre is the mean energy of the middle 80% of its filled states, over all its element's atoms, and its marks are the means around their 10% and 90% points. Its count includes its share of the bonds, so a formally empty shell has one too.", "What a shell has below the lowest energy that is counted, as in the 2s bands of N, O and F, is left out, so its count can be short.", "Energies are from the valence-band top, and states are counted down to −12 eV, or −17 for Ba 5p. A shell may have gaps between its marks, so its centre is a mean and needn't be a level. Weight in a distant band can pull a mark far out, and the centre too.", "The shares of the highest filled and the lowest empty state are means over any states that are degenerate with them. Those within 0.3 eV can differ, since a flatter band nearby can outweigh that state.", "The rest of the states lies in shells that aren't named, such as most elements' outer s, or in no orbital, as between the atoms. Most metals' empty p shells aren't projected on, so their neighbours' counts and shares take in part of that weight.", "The empty d shells of Ba and Ca are projected on for the shares, and not for the counts.", "The d shells of Ba and Ca are wide enough to take in part of the neighbours' states, so their weight in the filled states can be too high.", "These states are calculated without spin–orbit coupling, which would split Ba 5p.", "The remaining notes are on the crystal's structure and ground state.", "The gap in r²SCAN is typically 20 to 30% too narrow, by our tests."], "values": {"filled_shells": {"Ba 5p": {"electrons_per_atom": 5.9, "centre_eV": -10.63, "lower_mark_eV": -10.9, "upper_mark_eV": -10.0}, "Mo 4d": {"electrons_per_atom": 3.3, "centre_eV": -3.81, "lower_mark_eV": -4.3, "upper_mark_eV": -3.4}, "O 2p": {"electrons_per_atom": 5.1, "centre_eV": -1.69, "lower_mark_eV": -3.9, "upper_mark_eV": -0.3}}, "shares_within_0.3_eV_of_the_valence_band_top_percent": {"O 2p": 96, "Ba 5d": 2, "the rest": 2}, "shares_within_0.3_eV_of_the_conduction_band_bottom_percent": {"Mo 4d": 61, "O 2p": 19, "Ba 5d": 9, "Ca 3d": 7, "the rest": 4}, "shares_of_the_highest_filled_state_percent": {"O 2p": 96, "Ba 5d": 3, "the rest": 1}, "shares_of_the_lowest_empty_state_percent": {"Mo 4d": 63, "O 2p": 13, "Ba 5d": 11, "Ca 3d": 9, "the rest": 4}}, "structure": {"cell": {"a": 10.265, "b": 5.923, "c": 5.954, "beta": 125.35}, "sites": [["Ba", "4i", 0.2498, 0, 0.7487], ["Ca", "2a", 0, 0, 0], ["Mo", "2d", 0, 0.5, 0.5], ["O", "4i", 0.2721, 0, 0.2339], ["O", "8j", 0.0197, 0.2708, 0.2925]], "relaxed_in": "r²SCAN", "starting_structure": "a calculated one from the Open Quantum Materials Database"}, "ground_state": {"method": "r²SCAN", "program": "our DFT code", "energy_above_hull_meV_per_atom": 0, "magnetic_order": "none"}, "notes_on_the_results": {"notes": ["The highest energy at which Ba 5p holds most of the states is −10.39 eV, and the next band begins 5.80 eV above that.", "The remaining notes are on the crystal's structure and ground state.", "The crystal's relaxation began in space group P2_1/c with 20 atoms in the primitive cell, and ended within 0.03 Å of the higher symmetry of space group C2/m."]}, "run_times": {"this_property": ["Our DFT code, r²SCAN single point with density of states, 2 runs (10 atoms, 5×5×5 k-mesh, 12×12×12 k-mesh for the density of states): 27 to 44 s each on 16 vCPUs (Intel Xeon).", "Of these, the runs added for the analysis of the shells (methods run: r²SCAN) used 12 vCPU-minutes.", "Of these, the runs added for the analysis of the band edges (methods run: r²SCAN) used 7.2 vCPU-minutes.", "A calculation may also rest on runs that weren't added for it."]}}